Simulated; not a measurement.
{"material": "amorphous Ti₀.₆La₀.₄O₁.₈ on GaN", "family": "amorphous insulators on GaN and silicon carbide", "design": {"channel": "GaN", "host": "Ti", "guest": "La", "share": 0.4, "nitrogen": 0}, "what": "one periodic stack of amorphous Ti₀.₆La₀.₄O₁.₈ and GaN(0001), with two interfaces", "formula": "Ga120La14Ti21H18N120O72", "method": "Quenched from the melt with the learned potential PET-MAD, and partly relaxed in r²SCAN with the channel's inner planes held. The barriers use this stack's line-up, HSE06 edges for the channel, and dielectric-dependent PBE0 edges for the vibrating glass. The channel is two mirrored halves, whose backs are capped with hydrogen and face each other across a gap.", "check_against_measurements": {"summary": "Barriers for holes were compared with 18 photoemission values from three groups, mostly of simple oxides on GaN. A change of insulator within one group's values was 0.63 eV off, against 1.03 eV for predicting no change, but among the metal oxides alone it was hardly better than predicting no change. Barriers for electrons failed the same check (1.6 eV off, no better than no change), and oxynitrides, the interface's own dipole and the other properties are unchecked.", "properties": {"barrier for holes": {"bar": "missed, with an error in a change of 0.63 eV, where 0.5 was allowed and predicting no change gives 1.03", "least_change_taken_as_resolved": "0.65 eV"}}, "failed": {"barrier for electrons": "an error in a change of 1.63 eV, against a bar of 0.50 and 1.60 for predicting no change"}}, "known_limit": "Against 12 measured cases on GaN and SiC, ten of this method's conduction edges were within about 0.8 eV, as often high as low. MgO's was about 3 eV too low, and that of an oxide of Al and Ti 1.5 eV too high. So a change in the barrier for electrons between insulators was no better than predicting none.", "caveats": ["By our own rule, a cell is partly crystallised if its cations' strongest Bragg peak is over half a perfect crystal's. Glassy ones have 0.15 to 0.4 of it, and some lie between.", "The hybrid's gaps of these glasses can miss those of real films by about 2 eV either way. Silica's is 9.9 eV against a measured 8.9 (Afanas'ev and Stesmans, 2000), and MgO's barriers on GaN are 2.3 eV for holes and 0.1 for electrons, against a measured 1.2 and 2.8 (Supardan and colleagues, 2019)."], "against_photoemission": "This very pair wasn't compared. In the check's TiO₂ on GaN, the insulator's conduction edge over the channel's valence edge is 0.53 eV above one group's measured value, and the barrier for holes is 0.34 eV above one group's measured value. This design may miss by another amount.", "quench_ps": 13.8, "partly_crystallised": false, "strongest_bragg_peak_of_the_cations": 0.24, "barriers_ev": {"electrons": 0.917, "holes": 0.959}, "r2scan_gap_at_one_k_point_ev": 2.428, "largest_force_left_ev_angstrom": 0.028, "structure_from_learned_potential": {"lattice_angstrom": [[9.567, 5.524, 0.0], [-9.567, 5.524, 0.0], [0.0, 0.0, 45.475]], "sites_fractional": [["Ga", 0.9949, 0.4958, 0.6159], ["Ga", 0.1603, 0.8286, 0.6159], ["Ga", 0.0002, 0.0003, 0.6175], ["Ga", 0.1689, 0.3323, 0.6163], ["Ga", 0.3305, 0.6701, 0.6164], ["Ga", 0.3259, 0.1642, 0.6168], ["Ga", 0.4973, 0.5001, 0.6101], ["Ga", 0.665, 0.8335, 0.6173], ["Ga", 0.4963, 0.9987, 0.6177], ["Ga", 0.6606, 0.3289, 0.6181], ["Ga", 0.8292, 0.661, 0.6202], ["Ga", 0.8299, 0.1633, 0.6164], ["N", 0.1605, 0.6631, 0.6018], ["N", 0.3302, 0.9971, 0.6033], ["N", 0.1644, 0.1648, 0.6015], ["N", 0.3331, 0.505, 0.6021], ["N", 0.4993, 0.835, 0.6029], ["N", 0.4945, 0.3311, 0.6029], ["N", 0.6656, 0.6675, 0.6034], ["N", 0.8328, 0.998, 0.6031], ["N", 0.663, 0.1641, 0.603], ["N", 0.8272, 0.4941, 0.6032], ["N", 0.9924, 0.8285, 0.6034], ["N", 0.9978, 0.3299, 0.6032], ["Ga", 0.1656, 0.6663, 0.5594], ["Ga", 0.3332, 0.9993, 0.5601], ["Ga", 0.1662, 0.166, 0.5595], ["Ga", 0.3319, 0.5007, 0.5589], ["Ga", 0.5002, 0.834, 0.56], ["Ga", 0.4995, 0.3315, 0.5593], ["Ga", 0.6689, 0.6687, 0.5596], ["Ga", 0.834, 0.0, 0.5601], ["Ga", 0.6663, 0.1662, 0.5601], ["Ga", 0.8325, 0.4995, 0.5604], ["Ga", 0.9986, 0.8326, 0.5604], ["Ga", 0.9995, 0.3328, 0.56], ["N", 0.0, 0.5, 0.5458], ["N", 0.1667, 0.8333, 0.5458], ["N", 0.0, 0.0, 0.5458], ["N", 0.1667, 0.3333, 0.5458], ["N", 0.3333, 0.6667, 0.5458], ["N", 0.3333, 0.1667, 0.5458], ["N", 0.5, 0.5, 0.5458], ["N", 0.6667, 0.8333, 0.5458], ["N", 0.5, 0.0, 0.5458], ["N", 0.6667, 0.3333, 0.5458], ["N", 0.8333, 0.6667, 0.5458], ["N", 0.8333, 0.1667, 0.5458], ["Ga", 0.0, 0.5, 0.5028], ["Ga", 0.1667, 0.8333, 0.5028], ["Ga", 0.0, 0.0, 0.5028], ["Ga", 0.1667, 0.3333, 0.5028], ["Ga", 0.3333, 0.6667, 0.5028], ["Ga", 0.3333, 0.1667, 0.5028], ["Ga", 0.5, 0.5, 0.5028], ["Ga", 0.6667, 0.8333, 0.5028], ["Ga", 0.5, 0.0, 0.5028], ["Ga", 0.6667, 0.3333, 0.5028], ["Ga", 0.8333, 0.6667, 0.5028], ["Ga", 0.8333, 0.1667, 0.5028], ["N", 0.1667, 0.6667, 0.4887], ["N", 0.3333, 1.0, 0.4887], ["N", 0.1667, 0.1667, 0.4887], ["N", 0.3333, 0.5, 0.4887], ["N", 0.5, 0.8333, 0.4887], ["N", 0.5, 0.3333, 0.4887], ["N", 0.6667, 0.6667, 0.4887], ["N", 0.8333, 1.0, 0.4887], ["N", 0.6667, 0.1667, 0.4887], ["N", 0.8333, 0.5, 0.4887], ["N", 0.0, 0.8333, 0.4887], ["N", 1.0, 0.3333, 0.4887], ["Ga", 0.1667, 0.6667, 0.4457], ["Ga", 0.3333, 1.0, 0.4457], ["Ga", 0.1667, 0.1667, 0.4457], ["Ga", 0.3333, 0.5, 0.4457], ["Ga", 0.5, 0.8333, 0.4457], ["Ga", 0.5, 0.3333, 0.4457], ["Ga", 0.6667, 0.6667, 0.4457], ["Ga", 0.8333, 1.0, 0.4457], ["Ga", 0.6667, 0.1667, 0.4457], ["Ga", 0.8333, 0.5, 0.4457], ["Ga", 0.0, 0.8333, 0.4457], ["Ga", 1.0, 0.3333, 0.4457], ["N", 0.0, 0.5, 0.4316], ["N", 0.1667, 0.8333, 0.4316], ["N", 0.0, 0.0, 0.4316], ["N", 0.1667, 0.3333, 0.4316], ["N", 0.3333, 0.6667, 0.4316], ["N", 0.3333, 0.1667, 0.4316], ["N", 0.5, 0.5, 0.4316], ["N", 0.6667, 0.8333, 0.4316], ["N", 0.5, 0.0, 0.4316], ["N", 0.6667, 0.3333, 0.4316], ["N", 0.8333, 0.6667, 0.4316], ["N", 0.8333, 0.1667, 0.4316], ["Ga", 0.0, 0.5, 0.3885], ["Ga", 0.1667, 0.8333, 0.3885], ["Ga", 0.0, 0.0, 0.3885], ["Ga", 0.1667, 0.3333, 0.3885], ["Ga", 0.3333, 0.6667, 0.3885], ["Ga", 0.3333, 0.1667, 0.3885], ["Ga", 0.5, 0.5, 0.3885], ["Ga", 0.6667, 0.8333, 0.3885], ["Ga", 0.5, 0.0, 0.3885], ["Ga", 0.6667, 0.3333, 0.3885], ["Ga", 0.8333, 0.6667, 0.3885], ["Ga", 0.8333, 0.1667, 0.3885], ["N", 0.1667, 0.6667, 0.3745], ["N", 0.3333, 1.0, 0.3745], ["N", 0.1667, 0.1667, 0.3745], ["N", 0.3333, 0.5, 0.3745], ["N", 0.5, 0.8333, 0.3745], ["N", 0.5, 0.3333, 0.3745], ["N", 0.6667, 0.6667, 0.3745], ["N", 0.8333, 1.0, 0.3745], ["N", 0.6667, 0.1667, 0.3745], ["N", 0.8333, 0.5, 0.3745], ["N", 0.0, 0.8333, 0.3745], ["N", 1.0, 0.3333, 0.3745], ["H", 0.3333, 1.0, 0.352], ["H", 0.1667, 0.1667, 0.352], ["H", 0.3333, 0.5, 0.352], ["H", 0.5, 0.8333, 0.352], ["H", 0.6667, 0.6667, 0.352], ["H", 0.6667, 0.1667, 0.352], ["H", 0.8333, 0.5, 0.352], ["H", 0.0, 0.8333, 0.352], ["H", 1.0, 0.3333, 0.352], ["Ga", 0.005, 0.5009, 0.0021], ["Ga", 0.1669, 0.8355, 0.001], ["Ga", 0.9993, 0.9995, 0.9991], ["Ga", 0.1695, 0.3322, 0.0023], ["Ga", 0.3348, 0.668, 0.003], ["Ga", 0.34, 0.165, 0.9981], ["Ga", 0.5029, 0.4996, 0.999], ["Ga", 0.6657, 0.8314, 0.0006], ["Ga", 0.4998, 0.9991, 0.0003], ["Ga", 0.6703, 0.333, 0.9977], ["Ga", 0.8366, 0.6675, 0.9989], ["Ga", 0.835, 0.1689, 0.0019], ["N", 0.1689, 0.6702, 0.015], ["N", 0.3336, 0.9993, 0.0145], ["N", 0.1701, 0.1631, 0.0131], ["N", 0.3369, 0.5, 0.0145], ["N", 0.5025, 0.8352, 0.0152], ["N", 0.5045, 0.3348, 0.0129], ["N", 0.6694, 0.6658, 0.0135], ["N", 0.8329, 0.9995, 0.0136], ["N", 0.6679, 0.1681, 0.014], ["N", 0.8349, 0.4997, 0.0129], ["N", 0.9991, 0.8337, 0.0144], ["N", 0.0024, 0.3327, 0.0158], ["Ga", 0.1669, 0.6676, 0.0577], ["Ga", 0.3334, 0.0003, 0.0571], ["Ga", 0.1674, 0.1652, 0.0566], ["Ga", 0.3344, 0.4998, 0.0575], ["Ga", 0.501, 0.8345, 0.0576], ["Ga", 0.5007, 0.3334, 0.0563], ["Ga", 0.6671, 0.6662, 0.0567], ["Ga", 0.8336, 0.9998, 0.057], ["Ga", 0.6666, 0.1674, 0.057], ["Ga", 0.8326, 0.4997, 0.0565], ["Ga", 0.9996, 0.8333, 0.057], ["Ga", 0.0003, 0.3332, 0.058], ["N", 0.0, 0.5, 0.0712], ["N", 0.1667, 0.8333, 0.0712], ["N", 0.0, 0.0, 0.0712], ["N", 0.1667, 0.3333, 0.0712], ["N", 0.3333, 0.6667, 0.0712], ["N", 0.3333, 0.1667, 0.0712], ["N", 0.5, 0.5, 0.0712], ["N", 0.6667, 0.8333, 0.0712], ["N", 0.5, 0.0, 0.0712], ["N", 0.6667, 0.3333, 0.0712], ["N", 0.8333, 0.6667, 0.0712], ["N", 0.8333, 0.1667, 0.0712], ["Ga", 0.0, 0.5, 0.1142], ["Ga", 0.1667, 0.8333, 0.1142], ["Ga", 0.0, 0.0, 0.1142], ["Ga", 0.1667, 0.3333, 0.1142], ["Ga", 0.3333, 0.6667, 0.1142], ["Ga", 0.3333, 0.1667, 0.1142], ["Ga", 0.5, 0.5, 0.1142], ["Ga", 0.6667, 0.8333, 0.1142], ["Ga", 0.5, 0.0, 0.1142], ["Ga", 0.6667, 0.3333, 0.1142], ["Ga", 0.8333, 0.6667, 0.1142], ["Ga", 0.8333, 0.1667, 0.1142], ["N", 0.1667, 0.6667, 0.1283], ["N", 0.3333, 1.0, 0.1283], ["N", 0.1667, 0.1667, 0.1283], ["N", 0.3333, 0.5, 0.1283], ["N", 0.5, 0.8333, 0.1283], ["N", 0.5, 0.3333, 0.1283], ["N", 0.6667, 0.6667, 0.1283], ["N", 0.8333, 1.0, 0.1283], ["N", 0.6667, 0.1667, 0.1283], ["N", 0.8333, 0.5, 0.1283], ["N", 0.0, 0.8333, 0.1283], ["N", 1.0, 0.3333, 0.1283], ["Ga", 0.1667, 0.6667, 0.1713], ["Ga", 0.3333, 1.0, 0.1713], ["Ga", 0.1667, 0.1667, 0.1713], ["Ga", 0.3333, 0.5, 0.1713], ["Ga", 0.5, 0.8333, 0.1713], ["Ga", 0.5, 0.3333, 0.1713], ["Ga", 0.6667, 0.6667, 0.1713], ["Ga", 0.8333, 1.0, 0.1713], ["Ga", 0.6667, 0.1667, 0.1713], ["Ga", 0.8333, 0.5, 0.1713], ["Ga", 0.0, 0.8333, 0.1713], ["Ga", 1.0, 0.3333, 0.1713], ["N", 0.0, 0.5, 0.1854], ["N", 0.1667, 0.8333, 0.1854], ["N", 0.0, 0.0, 0.1854], ["N", 0.1667, 0.3333, 0.1854], ["N", 0.3333, 0.6667, 0.1854], ["N", 0.3333, 0.1667, 0.1854], ["N", 0.5, 0.5, 0.1854], ["N", 0.6667, 0.8333, 0.1854], ["N", 0.5, 0.0, 0.1854], ["N", 0.6667, 0.3333, 0.1854], ["N", 0.8333, 0.6667, 0.1854], ["N", 0.8333, 0.1667, 0.1854], ["Ga", 0.0, 0.5, 0.2284], ["Ga", 0.1667, 0.8333, 0.2284], ["Ga", 0.0, 0.0, 0.2284], ["Ga", 0.1667, 0.3333, 0.2284], ["Ga", 0.3333, 0.6667, 0.2284], ["Ga", 0.3333, 0.1667, 0.2284], ["Ga", 0.5, 0.5, 0.2284], ["Ga", 0.6667, 0.8333, 0.2284], ["Ga", 0.5, 0.0, 0.2284], ["Ga", 0.6667, 0.3333, 0.2284], ["Ga", 0.8333, 0.6667, 0.2284], ["Ga", 0.8333, 0.1667, 0.2284], ["N", 0.1667, 0.6667, 0.2425], ["N", 0.3333, 1.0, 0.2425], ["N", 0.1667, 0.1667, 0.2425], ["N", 0.3333, 0.5, 0.2425], ["N", 0.5, 0.8333, 0.2425], ["N", 0.5, 0.3333, 0.2425], ["N", 0.6667, 0.6667, 0.2425], ["N", 0.8333, 1.0, 0.2425], ["N", 0.6667, 0.1667, 0.2425], ["N", 0.8333, 0.5, 0.2425], ["N", 0.0, 0.8333, 0.2425], ["N", 1.0, 0.3333, 0.2425], ["H", 0.3333, 1.0, 0.265], ["H", 0.1667, 0.1667, 0.265], ["H", 0.3333, 0.5, 0.265], ["H", 0.5, 0.8333, 0.265], ["H", 0.6667, 0.6667, 0.265], ["H", 0.6667, 0.1667, 0.265], ["H", 0.8333, 0.5, 0.265], ["H", 0.0, 0.8333, 0.265], ["H", 1.0, 0.3333, 0.265], ["O", 0.4375, 0.6499, 0.8447], ["O", 0.8559, 0.6764, 0.9577], ["O", 0.6752, 0.3269, 0.9559], ["O", 0.9722, 0.9738, 0.9584], ["La", 0.5495, 0.3122, 0.8524], ["La", 0.5164, 0.9534, 0.871], ["O", 0.6406, 0.8142, 0.9597], ["La", 0.4926, 0.2724, 0.7591], ["Ti", 0.2419, 0.6342, 0.8369], ["O", 0.0915, 0.6796, 0.7118], ["O", 0.2157, 0.582, 0.8748], ["Ti", 0.1552, 0.6498, 0.6747], ["O", 0.0266, 0.7433, 0.907], ["O", 0.4998, 0.015, 0.9606], ["O", 0.3747, 0.1764, 0.9582], ["O", 0.0311, 0.0145, 0.6573], ["O", 0.2859, 0.0404, 0.8512], ["O", 0.0658, 0.0274, 0.7613], ["Ti", 0.8311, 0.8412, 0.8696], ["O", 0.5376, 0.2595, 0.71], ["Ti", 0.0587, 0.4636, 0.7889], ["O", 0.1588, 0.3208, 0.9618], ["O", 0.9785, 0.1741, 0.7324], ["Ti", 0.6631, 0.9958, 0.6751], ["O", 0.604, 0.8991, 0.8181], ["O", 0.1974, 0.3413, 0.6548], ["O", 0.8831, 0.3116, 0.7854], ["O", 0.7961, 0.9836, 0.8699], ["O", 0.8647, 0.3344, 0.7184], ["Ti", 0.4823, 0.6608, 0.9428], ["O", 0.6818, 0.9891, 0.7145], ["La", 0.7841, 0.9979, 0.9265], ["O", 0.3685, 0.0264, 0.7815], ["O", 0.512, 0.7434, 0.9042], ["La", 0.7361, 0.5245, 0.915], ["O", 0.2988, 0.0095, 0.7043], ["O", 0.109, 0.842, 0.8033], ["O", 0.7781, 0.0373, 0.7714], ["O", 0.197, 0.5329, 0.6997], ["O", 0.581, 0.6974, 0.7785], ["Ti", 0.0826, 0.3689, 0.8828], ["Ti", 0.1378, 0.9602, 0.6782], ["Ti", 0.2383, 0.3405, 0.8257], ["O", 0.5119, 0.015, 0.6607], ["O", 0.7281, 0.7309, 0.837], ["Ti", 0.6859, 0.6053, 0.7686], ["O", 0.8569, 0.1882, 0.9606], ["O", 0.3095, 0.5035, 0.9184], ["O", 0.1392, 0.0148, 0.9106], ["O", 0.9917, 0.3072, 0.8502], ["O", 0.6591, 0.8511, 0.6577], ["O", 0.5258, 0.5004, 0.8892], ["La", 0.0346, 0.2969, 0.6857], ["O", 0.8635, 0.741, 0.7681], ["O", 0.2373, 0.501, 0.8103], ["Ti", 0.0038, 0.8386, 0.94], ["O", 0.3205, 0.7543, 0.7471], ["O", 0.3151, 0.1352, 0.6571], ["Ti", 0.0139, 0.3336, 0.9444], ["O", 0.0174, 0.891, 0.7088], ["Ti", 0.8168, 0.2132, 0.7485], ["La", 0.1865, 0.6742, 0.9251], ["O", 0.004, 0.4992, 0.6574], ["La", 0.5295, 0.9268, 0.7655], ["Ti", 0.1735, 0.5934, 0.7354], ["La", 0.818, 0.1285, 0.8224], ["Ti", 0.122, 0.2107, 0.7611], ["O", 0.0505, 0.5949, 0.7676], ["O", 0.3307, 0.8232, 0.8289], ["La", 0.2919, 0.2661, 0.9244], ["O", 0.7631, 0.5007, 0.8648], ["O", 0.8159, 0.1472, 0.6579], ["La", 0.8957, 0.6442, 0.8227], ["O", 0.3526, 0.6826, 0.9623], ["O", 0.0625, 0.5709, 0.8251], ["O", 0.3847, 0.329, 0.8167], ["O", 0.0332, 0.2269, 0.911], ["O", 0.2965, 0.8738, 0.8934], ["O", 0.2946, 0.2826, 0.7497], ["O", 0.1438, 0.8313, 0.9601], ["Ti", 0.4097, 0.5635, 0.8838], ["O", 0.6218, 0.1493, 0.8413], ["Ti", 0.5834, 0.7314, 0.8182], ["Ti", 0.5465, 0.1642, 0.9367], ["O", 0.0387, 0.4958, 0.9627], ["La", 0.8541, 0.9255, 0.7358], ["Ti", 0.456, 0.1415, 0.6804], ["O", 0.0906, 0.2194, 0.8028], ["Ti", 0.16, 0.9159, 0.883], ["O", 0.0038, 0.4366, 0.9098], ["O", 0.8089, 0.7902, 0.9074], ["O", 0.6453, 0.5133, 0.735], ["O", 0.6359, 0.1621, 0.7552], ["O", 0.7942, 0.6176, 0.6583], ["O", 0.5023, 0.2492, 0.9044], ["La", 0.1388, 0.8618, 0.7489], ["O", 0.6174, 0.2959, 0.6572], ["O", 0.6718, 0.4806, 0.796], ["O", 0.6348, 0.0919, 0.9108], ["O", 0.9945, 0.8553, 0.8575], ["La", 0.7637, 0.4676, 0.6929], ["O", 0.5065, 0.5174, 0.9575], ["O", 0.1383, 0.8139, 0.6572], ["Ti", 0.2765, 0.9509, 0.8162], ["O", 0.1409, 0.4282, 0.7572], ["O", 0.2535, 0.363, 0.8673], ["O", 0.3141, 0.7054, 0.6549]]}, "structure_after_r2scan": {"lattice_angstrom": [[9.567, 5.524, 0.0], [-9.567, 5.524, 0.0], [0.0, 0.0, 45.475]], "sites_fractional": [["Ga", 0.9946, 0.4956, 0.6163], ["Ga", 0.1593, 0.8283, 0.6161], ["Ga", 0.9996, 0.9994, 0.6176], ["Ga", 0.1682, 0.3315, 0.6165], ["Ga", 0.3302, 0.6702, 0.6164], ["Ga", 0.3253, 0.1633, 0.6169], ["Ga", 0.4969, 0.4996, 0.6108], ["Ga", 0.6645, 0.833, 0.6171], ["Ga", 0.4959, 0.9979, 0.618], ["Ga", 0.6598, 0.3279, 0.6182], ["Ga", 0.8281, 0.66, 0.6204], ["Ga", 0.8289, 0.1623, 0.6168], ["N", 0.1599, 0.663, 0.6019], ["N", 0.3299, 0.9965, 0.6035], ["N", 0.1641, 0.1642, 0.6016], ["N", 0.3326, 0.5044, 0.6023], ["N", 0.4989, 0.8349, 0.6028], ["N", 0.4938, 0.3305, 0.6029], ["N", 0.6651, 0.6668, 0.6034], ["N", 0.8325, 0.9978, 0.6031], ["N", 0.6625, 0.1631, 0.6031], ["N", 0.8267, 0.4936, 0.6034], ["N", 0.9919, 0.8279, 0.6034], ["N", 0.9968, 0.3293, 0.6033], ["Ga", 0.1654, 0.6663, 0.5596], ["Ga", 0.3332, 0.9991, 0.5603], ["Ga", 0.1661, 0.1659, 0.5596], ["Ga", 0.332, 0.5008, 0.5592], ["Ga", 0.5002, 0.8342, 0.5601], ["Ga", 0.4994, 0.3315, 0.5595], ["Ga", 0.6687, 0.6685, 0.5598], ["Ga", 0.834, 0.0001, 0.5602], ["Ga", 0.6662, 0.1661, 0.5603], ["Ga", 0.8325, 0.4995, 0.5606], ["Ga", 0.9984, 0.8325, 0.5606], ["Ga", 0.9992, 0.3327, 0.5603], ["N", 0.0, 0.5, 0.5458], ["N", 0.1667, 0.8333, 0.5458], ["N", 0.0, 0.0, 0.5458], ["N", 0.1667, 0.3333, 0.5458], ["N", 0.3333, 0.6667, 0.5458], ["N", 0.3333, 0.1667, 0.5458], ["N", 0.5, 0.5, 0.5458], ["N", 0.6667, 0.8333, 0.5458], ["N", 0.5, 0.0, 0.5458], ["N", 0.6667, 0.3333, 0.5458], ["N", 0.8333, 0.6667, 0.5458], ["N", 0.8333, 0.1667, 0.5458], ["Ga", 0.0, 0.5, 0.5028], ["Ga", 0.1667, 0.8333, 0.5028], ["Ga", 0.0, 0.0, 0.5028], ["Ga", 0.1667, 0.3333, 0.5028], ["Ga", 0.3333, 0.6667, 0.5028], ["Ga", 0.3333, 0.1667, 0.5028], ["Ga", 0.5, 0.5, 0.5028], ["Ga", 0.6667, 0.8333, 0.5028], ["Ga", 0.5, 0.0, 0.5028], ["Ga", 0.6667, 0.3333, 0.5028], ["Ga", 0.8333, 0.6667, 0.5028], ["Ga", 0.8333, 0.1667, 0.5028], ["N", 0.1667, 0.6667, 0.4887], ["N", 0.3333, 1.0, 0.4887], ["N", 0.1667, 0.1667, 0.4887], ["N", 0.3333, 0.5, 0.4887], ["N", 0.5, 0.8333, 0.4887], ["N", 0.5, 0.3333, 0.4887], ["N", 0.6667, 0.6667, 0.4887], ["N", 0.8333, 1.0, 0.4887], ["N", 0.6667, 0.1667, 0.4887], ["N", 0.8333, 0.5, 0.4887], ["N", 0.0, 0.8333, 0.4887], ["N", 1.0, 0.3333, 0.4887], ["Ga", 0.1667, 0.6667, 0.4457], ["Ga", 0.3333, 1.0, 0.4457], ["Ga", 0.1667, 0.1667, 0.4457], ["Ga", 0.3333, 0.5, 0.4457], ["Ga", 0.5, 0.8333, 0.4457], ["Ga", 0.5, 0.3333, 0.4457], ["Ga", 0.6667, 0.6667, 0.4457], ["Ga", 0.8333, 1.0, 0.4457], ["Ga", 0.6667, 0.1667, 0.4457], ["Ga", 0.8333, 0.5, 0.4457], ["Ga", 0.0, 0.8333, 0.4457], ["Ga", 1.0, 0.3333, 0.4457], ["N", 0.0, 0.5, 0.4316], ["N", 0.1667, 0.8333, 0.4316], ["N", 0.0, 0.0, 0.4316], ["N", 0.1667, 0.3333, 0.4316], ["N", 0.3333, 0.6667, 0.4316], ["N", 0.3333, 0.1667, 0.4316], ["N", 0.5, 0.5, 0.4316], ["N", 0.6667, 0.8333, 0.4316], ["N", 0.5, 0.0, 0.4316], ["N", 0.6667, 0.3333, 0.4316], ["N", 0.8333, 0.6667, 0.4316], ["N", 0.8333, 0.1667, 0.4316], ["Ga", 0.0, 0.5, 0.3885], ["Ga", 0.1667, 0.8333, 0.3885], ["Ga", 0.0, 0.0, 0.3885], ["Ga", 0.1667, 0.3333, 0.3885], ["Ga", 0.3333, 0.6667, 0.3885], ["Ga", 0.3333, 0.1667, 0.3885], ["Ga", 0.5, 0.5, 0.3885], ["Ga", 0.6667, 0.8333, 0.3885], ["Ga", 0.5, 0.0, 0.3885], ["Ga", 0.6667, 0.3333, 0.3885], ["Ga", 0.8333, 0.6667, 0.3885], ["Ga", 0.8333, 0.1667, 0.3885], ["N", 0.1667, 0.6667, 0.3745], ["N", 0.3333, 1.0, 0.3745], ["N", 0.1667, 0.1667, 0.3745], ["N", 0.3333, 0.5, 0.3745], ["N", 0.5, 0.8333, 0.3745], ["N", 0.5, 0.3333, 0.3745], ["N", 0.6667, 0.6667, 0.3745], ["N", 0.8333, 1.0, 0.3745], ["N", 0.6667, 0.1667, 0.3745], ["N", 0.8333, 0.5, 0.3745], ["N", 0.0, 0.8333, 0.3745], ["N", 1.0, 0.3333, 0.3745], ["H", 0.3333, 1.0, 0.352], ["H", 0.1667, 0.1667, 0.352], ["H", 0.3333, 0.5, 0.352], ["H", 0.5, 0.8333, 0.352], ["H", 0.6667, 0.6667, 0.352], ["H", 0.6667, 0.1667, 0.352], ["H", 0.8333, 0.5, 0.352], ["H", 0.0, 0.8333, 0.352], ["H", 1.0, 0.3333, 0.352], ["Ga", 0.0072, 0.5032, 0.0017], ["Ga", 0.1684, 0.8378, 0.0008], ["Ga", 0.0008, 0.0015, 0.9991], ["Ga", 0.1719, 0.3348, 0.0022], ["Ga", 0.3367, 0.6709, 0.0029], ["Ga", 0.3425, 0.1675, 0.9979], ["Ga", 0.505, 0.5023, 0.999], ["Ga", 0.6676, 0.8339, 0.0008], ["Ga", 0.5025, 0.0019, 0.0003], ["Ga", 0.6725, 0.3358, 0.998], ["Ga", 0.8388, 0.6701, 0.9987], ["Ga", 0.8377, 0.1721, 0.0015], ["N", 0.1708, 0.6726, 0.015], ["N", 0.3358, 0.0016, 0.0143], ["N", 0.1723, 0.1653, 0.0131], ["N", 0.3393, 0.5031, 0.0145], ["N", 0.5044, 0.8376, 0.0153], ["N", 0.5065, 0.3374, 0.0131], ["N", 0.6716, 0.6681, 0.0135], ["N", 0.8348, 0.0023, 0.0137], ["N", 0.6709, 0.1711, 0.0141], ["N", 0.8374, 0.5024, 0.013], ["N", 0.0008, 0.8359, 0.0144], ["N", 0.005, 0.3352, 0.0158], ["Ga", 0.1671, 0.6679, 0.0576], ["Ga", 0.3336, 0.0005, 0.0569], ["Ga", 0.1677, 0.1655, 0.0564], ["Ga", 0.3346, 0.5003, 0.0573], ["Ga", 0.5011, 0.8348, 0.0576], ["Ga", 0.5009, 0.3338, 0.0562], ["Ga", 0.6674, 0.6665, 0.0566], ["Ga", 0.8337, 0.0002, 0.0569], ["Ga", 0.667, 0.1677, 0.0569], ["Ga", 0.833, 0.5001, 0.0564], ["Ga", 0.9997, 0.8335, 0.0569], ["Ga", 0.0005, 0.3334, 0.0579], ["N", 0.0, 0.5, 0.0712], ["N", 0.1667, 0.8333, 0.0712], ["N", 0.0, 0.0, 0.0712], ["N", 0.1667, 0.3333, 0.0712], ["N", 0.3333, 0.6667, 0.0712], ["N", 0.3333, 0.1667, 0.0712], ["N", 0.5, 0.5, 0.0712], ["N", 0.6667, 0.8333, 0.0712], ["N", 0.5, 0.0, 0.0712], ["N", 0.6667, 0.3333, 0.0712], ["N", 0.8333, 0.6667, 0.0712], ["N", 0.8333, 0.1667, 0.0712], ["Ga", 0.0, 0.5, 0.1142], ["Ga", 0.1667, 0.8333, 0.1142], ["Ga", 0.0, 0.0, 0.1142], ["Ga", 0.1667, 0.3333, 0.1142], ["Ga", 0.3333, 0.6667, 0.1142], ["Ga", 0.3333, 0.1667, 0.1142], ["Ga", 0.5, 0.5, 0.1142], ["Ga", 0.6667, 0.8333, 0.1142], ["Ga", 0.5, 0.0, 0.1142], ["Ga", 0.6667, 0.3333, 0.1142], ["Ga", 0.8333, 0.6667, 0.1142], ["Ga", 0.8333, 0.1667, 0.1142], ["N", 0.1667, 0.6667, 0.1283], ["N", 0.3333, 1.0, 0.1283], ["N", 0.1667, 0.1667, 0.1283], ["N", 0.3333, 0.5, 0.1283], ["N", 0.5, 0.8333, 0.1283], ["N", 0.5, 0.3333, 0.1283], ["N", 0.6667, 0.6667, 0.1283], ["N", 0.8333, 1.0, 0.1283], ["N", 0.6667, 0.1667, 0.1283], ["N", 0.8333, 0.5, 0.1283], ["N", 0.0, 0.8333, 0.1283], ["N", 1.0, 0.3333, 0.1283], ["Ga", 0.1667, 0.6667, 0.1713], ["Ga", 0.3333, 1.0, 0.1713], ["Ga", 0.1667, 0.1667, 0.1713], ["Ga", 0.3333, 0.5, 0.1713], ["Ga", 0.5, 0.8333, 0.1713], ["Ga", 0.5, 0.3333, 0.1713], ["Ga", 0.6667, 0.6667, 0.1713], ["Ga", 0.8333, 1.0, 0.1713], ["Ga", 0.6667, 0.1667, 0.1713], ["Ga", 0.8333, 0.5, 0.1713], ["Ga", 0.0, 0.8333, 0.1713], ["Ga", 1.0, 0.3333, 0.1713], ["N", 0.0, 0.5, 0.1854], ["N", 0.1667, 0.8333, 0.1854], ["N", 0.0, 0.0, 0.1854], ["N", 0.1667, 0.3333, 0.1854], ["N", 0.3333, 0.6667, 0.1854], ["N", 0.3333, 0.1667, 0.1854], ["N", 0.5, 0.5, 0.1854], ["N", 0.6667, 0.8333, 0.1854], ["N", 0.5, 0.0, 0.1854], ["N", 0.6667, 0.3333, 0.1854], ["N", 0.8333, 0.6667, 0.1854], ["N", 0.8333, 0.1667, 0.1854], ["Ga", 0.0, 0.5, 0.2284], ["Ga", 0.1667, 0.8333, 0.2284], ["Ga", 0.0, 0.0, 0.2284], ["Ga", 0.1667, 0.3333, 0.2284], ["Ga", 0.3333, 0.6667, 0.2284], ["Ga", 0.3333, 0.1667, 0.2284], ["Ga", 0.5, 0.5, 0.2284], ["Ga", 0.6667, 0.8333, 0.2284], ["Ga", 0.5, 0.0, 0.2284], ["Ga", 0.6667, 0.3333, 0.2284], ["Ga", 0.8333, 0.6667, 0.2284], ["Ga", 0.8333, 0.1667, 0.2284], ["N", 0.1667, 0.6667, 0.2425], ["N", 0.3333, 1.0, 0.2425], ["N", 0.1667, 0.1667, 0.2425], ["N", 0.3333, 0.5, 0.2425], ["N", 0.5, 0.8333, 0.2425], ["N", 0.5, 0.3333, 0.2425], ["N", 0.6667, 0.6667, 0.2425], ["N", 0.8333, 1.0, 0.2425], ["N", 0.6667, 0.1667, 0.2425], ["N", 0.8333, 0.5, 0.2425], ["N", 0.0, 0.8333, 0.2425], ["N", 1.0, 0.3333, 0.2425], ["H", 0.3333, 1.0, 0.265], ["H", 0.1667, 0.1667, 0.265], ["H", 0.3333, 0.5, 0.265], ["H", 0.5, 0.8333, 0.265], ["H", 0.6667, 0.6667, 0.265], ["H", 0.6667, 0.1667, 0.265], ["H", 0.8333, 0.5, 0.265], ["H", 0.0, 0.8333, 0.265], ["H", 1.0, 0.3333, 0.265], ["O", 0.4499, 0.6602, 0.8443], ["O", 0.8594, 0.6814, 0.9577], ["O", 0.6803, 0.3324, 0.9564], ["O", 0.9749, 0.9786, 0.9586], ["La", 0.5597, 0.3246, 0.8515], ["La", 0.5232, 0.966, 0.8705], ["O", 0.6437, 0.8174, 0.9601], ["La", 0.4914, 0.2749, 0.7592], ["Ti", 0.2534, 0.6443, 0.8365], ["O", 0.1029, 0.6882, 0.7119], ["O", 0.2287, 0.5942, 0.8746], ["Ti", 0.1568, 0.6506, 0.6747], ["O", 0.0354, 0.7549, 0.9067], ["O", 0.5099, 0.0215, 0.9609], ["O", 0.3814, 0.1816, 0.9583], ["O", 0.0281, 0.011, 0.6572], ["O", 0.3027, 0.0515, 0.8519], ["O", 0.0662, 0.032, 0.7629], ["Ti", 0.8461, 0.86, 0.8702], ["O", 0.5351, 0.2589, 0.7099], ["Ti", 0.0713, 0.4754, 0.7886], ["O", 0.1675, 0.3293, 0.9618], ["O", 0.9819, 0.1793, 0.7324], ["Ti", 0.6615, 0.9926, 0.6754], ["O", 0.6173, 0.9123, 0.8188], ["O", 0.1954, 0.3403, 0.6549], ["O", 0.8915, 0.3277, 0.7856], ["O", 0.8056, 0.9991, 0.8709], ["O", 0.8675, 0.3405, 0.7183], ["Ti", 0.4852, 0.6657, 0.9428], ["O", 0.679, 0.9828, 0.7146], ["La", 0.7836, 0.0033, 0.9267], ["O", 0.372, 0.0318, 0.781], ["O", 0.5208, 0.7541, 0.9048], ["La", 0.7368, 0.5261, 0.9155], ["O", 0.2989, 0.0085, 0.7041], ["O", 0.1168, 0.8507, 0.8046], ["O", 0.7861, 0.0523, 0.7719], ["O", 0.1992, 0.5349, 0.6992], ["O", 0.6005, 0.7105, 0.7791], ["Ti", 0.0964, 0.3788, 0.8829], ["Ti", 0.1363, 0.9595, 0.6785], ["Ti", 0.2484, 0.3493, 0.825], ["O", 0.5116, 0.0139, 0.6607], ["O", 0.7427, 0.7465, 0.8382], ["Ti", 0.6974, 0.6091, 0.7701], ["O", 0.8648, 0.1943, 0.9605], ["O", 0.317, 0.5125, 0.9179], ["O", 0.1536, 0.0283, 0.9115], ["O", 0.0021, 0.3193, 0.8508], ["O", 0.6564, 0.8491, 0.6573], ["O", 0.5357, 0.5127, 0.8892], ["La", 0.0335, 0.2995, 0.6859], ["O", 0.8746, 0.7434, 0.7682], ["O", 0.2501, 0.512, 0.8098], ["Ti", 0.0061, 0.8446, 0.9398], ["O", 0.3369, 0.7617, 0.7457], ["O", 0.3125, 0.1333, 0.657], ["Ti", 0.0226, 0.3399, 0.9439], ["O", 0.0184, 0.8955, 0.7096], ["Ti", 0.8239, 0.2253, 0.7497], ["La", 0.1913, 0.6819, 0.925], ["O", 0.0036, 0.4995, 0.6576], ["La", 0.5356, 0.9372, 0.7663], ["Ti", 0.1863, 0.6028, 0.7351], ["La", 0.8267, 0.1448, 0.8229], ["Ti", 0.1249, 0.2157, 0.7608], ["O", 0.069, 0.6103, 0.7674], ["O", 0.3429, 0.8338, 0.8278], ["La", 0.3038, 0.279, 0.9243], ["O", 0.7731, 0.5098, 0.866], ["O", 0.8151, 0.1457, 0.6582], ["La", 0.906, 0.6536, 0.8251], ["O", 0.3555, 0.6873, 0.9624], ["O", 0.0741, 0.5809, 0.825], ["O", 0.3904, 0.3306, 0.8148], ["O", 0.0451, 0.2358, 0.9109], ["O", 0.3063, 0.8833, 0.8941], ["O", 0.2941, 0.2816, 0.7476], ["O", 0.1457, 0.8359, 0.9602], ["Ti", 0.4215, 0.578, 0.8835], ["O", 0.6312, 0.1634, 0.8409], ["Ti", 0.5987, 0.7456, 0.8187], ["Ti", 0.5502, 0.1711, 0.9372], ["O", 0.0417, 0.5004, 0.9626], ["La", 0.8556, 0.9294, 0.7374], ["Ti", 0.4534, 0.1395, 0.6805], ["O", 0.0969, 0.2322, 0.8028], ["Ti", 0.1721, 0.9291, 0.8838], ["O", 0.0168, 0.4464, 0.9098], ["O", 0.8223, 0.8064, 0.9079], ["O", 0.6511, 0.5099, 0.7374], ["O", 0.6423, 0.1729, 0.7557], ["O", 0.7902, 0.6163, 0.6584], ["O", 0.5156, 0.2659, 0.905], ["La", 0.1416, 0.8656, 0.7496], ["O", 0.6151, 0.2942, 0.657], ["O", 0.6836, 0.4921, 0.7994], ["O", 0.6386, 0.1005, 0.911], ["O", 0.0098, 0.875, 0.858], ["La", 0.7577, 0.4632, 0.6931], ["O", 0.5085, 0.5207, 0.9576], ["O", 0.1355, 0.8132, 0.6572], ["Ti", 0.2858, 0.9608, 0.8165], ["O", 0.1495, 0.4357, 0.7569], ["O", 0.2657, 0.3735, 0.8665], ["O", 0.3156, 0.708, 0.6547]]}, "definitions": "The barrier for holes is the channel's valence edge less the insulator's, and that for electrons is the insulator's conduction edge less the channel's. By our own rule, the glass's valence edge passes over one filled level for every 20 anions, which in oxides usually puts it 0.2 to 0.7 eV under the highest, and with nitrogen can put it further. Its conduction edge passes over up to as many empty levels that are spread over fewer than ten atoms.", "run_times": ["r²SCAN and HSE06 on the channel's crystal (4 atoms): 11 s on 16 vCPUs (Intel Xeon).", "melt, quench and vibrations of the glass with PET-MAD, 6 runs (98 atoms): 758 to 932 s each on 4 vCPUs (Intel Xeon).", "r²SCAN relaxation of the glass in the DFT code, 6 runs (98 atoms): 260 to 879 s each on 16 vCPUs (AMD EPYC, Intel Xeon).", "levels of the glass in the DFT code, once with HSE06 and twice with dielectric-dependent PBE0, 6 runs (98 atoms): 252 to 942 s each on 16 vCPUs (AMD EPYC, Intel Xeon).", "melt and quench of the insulator on the channel with PET-MAD, 10 runs (275 atoms): 605 to 1,850 s each on 16 vCPUs (AMD EPYC, Intel Xeon).", "r²SCAN relaxation of the stack in the DFT code, 10 runs (365 atoms): 373 to 986 s each on 16 vCPUs (AMD EPYC, Intel Xeon)."]}